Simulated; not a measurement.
{"formula": "Sr3Rh4Sb4", "space_group": "I-43m", "property": "Mössbauer parameters", "of": {"nucleus": "121Sb"}, "method": {"name": "r²SCAN", "program": "dft", "known_error": "In our tests its isomer shifts missed 16 measured ones by 0.5 mm/s on average, and its quadrupole couplings missed 83 measured ones of various elements, three of them Sb's, by 10% in the median."}, "notes": ["The parameters are for atoms at rest. Velocities are for the γ ray of 37.13 keV. The coupling is eQVzz, for the ground level's tabulated quadrupole moment Q of −543 mb (Stone, IAEA, INDC(NDS)-0833, 2021).", "The hyperfine field rests on the calculated magnetic order, leaves out its orbital and dipolar parts, and isn't given as a value. At Sb in Pd₂MnSb it was 15% too large (Phys. Rev. C 13, OSTI 7362589).", "The isomer shift is against InSb, from the density at the nucleus by a straight line that is fitted to the measured shifts of 16 sites. In our tests that line put InSb itself at +0.47 mm/s, and not at zero. How well it ranks similar crystals hasn't been tested.", "Spin–orbit coupling is left out, which can move the gradients at and beside Sb. In our tests it moved some heavy elements' by next to nothing, and Bi's in Bi₂Se₃ by over half.", "The gradients are those of the magnetic state, whose order, uneven filling of the orbitals or slight distortion can give a site a gradient or an asymmetry that the structure's symmetry forbids.", "The remaining notes are on the crystal's structure and ground state.", "The magnetic orders were compared without spin–orbit coupling, which is strong on Rh, and can change which is lowest."], "caution": "The crystal's structure or ground state is in some doubt; see the notes after the results.", "values": {"sites": {"Sb": {"isomer_shift_mm_per_s": 1.55, "quadrupole_coupling_mm_per_s": 6.61, "Vzz_1e21_V_per_m2": -15.1, "asymmetry": 0, "Vzz_axis": "along ⟨111⟩ (towards a neighbouring Rh)", "contact_hyperfine_field_T": null}}}, "structure": {"cell": {"a": 8.12}, "sites": [["Sr", "6b", 0, 0.5, 0.5], ["Rh", "8c", 0.133, 0.133, 0.133], ["Sb", "8c", 0.3138, 0.3138, 0.3138]], "relaxed_in": "r²SCAN", "starting_structure": "a calculated one from the Alexandria database"}, "ground_state": {"method": "r²SCAN", "program": "dft", "energy_above_hull_meV_per_atom": 45, "magnetic_order": "ferromagnetic", "kind_of_order_is_decided_in_this_method": false}, "notes_on_the_results": {"notes": ["At Sb the calculation gives a contact hyperfine field of +12.4 T, counted as positive along the crystal's net spin moment.", "By Löwdin's projections, Sb's valence shell holds 1.48 s and 3.48 p electrons, of which the p orbital along the axis of Vzz holds 1.20 electrons, and the two across it 1.14 each on average. These counts move charge from anions to cations, so they compare only between sites with like neighbours, and to about 0.03 electron. In our tests an imbalance of under 0.2 electron followed the gradient poorly. In a few test crystals an s electron was worth about −19 mm/s of shift, and a p electron +1.", "The remaining notes are on the crystal's structure and ground state.", "Another structure of this formula, one from Alexandria in space group Immm, lies 19 meV per atom below the crystal.", "The magnetic order is undecided, since the lowest states are too close to rank with confidence. DFT often gives a metal weak moments that the real one lacks, so this one's may not be real."]}, "run_times": {"this_property": ["r²SCAN single point with electric field gradients (11 atoms, 9×9×9 k-mesh, spin-polarised): 32 s on 16 vCPUs (Intel Xeon).", "r²SCAN single point with electric field gradients (11 atoms, 7×7×7 k-mesh, spin-polarised): 78 s on 4 vCPUs (Intel Xeon).", "r²SCAN single point (11 atoms, 7×7×7 k-mesh, spin-polarised): 1.7 min on 4 vCPUs (Intel Xeon).", "Together these used 20 vCPU-minutes."]}}